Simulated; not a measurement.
{"formula": "Co3Ru", "space_group": "P-6m2", "property": "surface energy and work function", "of": {"face": "(1 0 -1 1)", "terminations": ["Co, with Ru at 0.16 Å beneath it as cut", "Co, with Co at 0.19 Å and Ru at 1.07 Å beneath it as cut"]}, "method": {"name": "r²SCAN on a slab", "program": "dft", "known_error": "In our r²SCAN tests on four faces of Fe and Ni, work functions were 0.25 to 1.0 eV too low, and Fe's mean surface energy matched measurement; other magnets' are untested."}, "notes": ["The slab was started in the crystal's magnetic order, and no other was tried at the face.", "The surface stress is rough: in our test on one face of a metal, it went from 0.8 to 1.9 N/m with the mesh and the thickness.", "The moments are sizes, for each element's outermost atoms, however deep those lie. Each is within a sphere whose radius is about 0.4 of its atom's shortest bond, so a change in that bond at the face changes the value by that alone.", "The cut breaks 37.1 Co–Co (2.46 to 2.57 Å), 13.9 Co–Ru (2.55 Å) and 9.3 Ru–Ru (2.57 Å) bonds per nm², for the two new faces together.", "The slab's two sides differ, so its energy and stress are their means, and any pair of numbers is in the order of the terminations.", "The slab is bare and stoichiometric. A learned potential (PET-OMat) chose its cut and starting positions, from which r²SCAN relaxed it, with its middle held. A reconstruction may have been missed, and no other thickness was tried.", "The remaining notes are on the crystal's structure and ground state.", "r²SCAN puts the magnetic metals Cr, Fe and Co too low in energy beside many of their compounds, so one that has been made can seem unstable, most of all where that element is among its competing phases.", "r²SCAN can give a metal moments that are too large, or that the real one lacks, and can choose the wrong order."], "caution": "The crystal's structure or ground state is in some doubt; see the notes after the results.", "structure": {"cell": {"a": 2.574, "c": 8.062}, "sites": [["Co", "1a", 0, 0, 0], ["Co", "2h", "1/3", "2/3", 0.2428], ["Ru", "1b", 0, 0, 0.5]], "relaxed_in": "r²SCAN", "starting_structure": "an ordered model of a disordered alloy, made by putting other elements into a structure from the Materials Project or the Crystallography Open Database and relaxing it with the learned potential PET-OMat", "slab": {"atoms": 40, "thickness_A": 10.7, "surface_cell": {"a": 2.57, "b": 16.73, "gamma": 90.0}}}, "values": {"mean_surface_energy_J_per_m2": 2.41, "work_function_eV": [4.64, 4.81], "mean_tensile_surface_stress_averaged_over_directions_N_per_m": 1.1, "outer_atoms_move_out_from_slab_middle_A": [{"Co": -0.23}, {"Co": -0.31}], "moment_within_spheres_of_topmost_atoms_μB": [{"Co": 2.07}, {"Co": 2.06}], "their_moment_within_spheres_in_the_crystal_μB": [{"Co": 1.87}, {"Co": 1.94}]}, "ground_state": {"method": "r²SCAN", "program": "dft", "energy_above_hull_meV_per_atom": 150, "magnetic_order": "antiferromagnetic"}, "notes_on_the_results": {"notes": ["Another cut of this face gives 2.41 J/m², as the mean of its two sides.", "The remaining notes are on the crystal's structure and ground state.", "Another structure of this formula, one built by analogy with a form of RuIr₃, in space group I4/mmm, lies 11 meV per atom below the crystal."]}, "run_times": {"this_property": ["The learned potential PET-OMat, first guess at the structure, which DFT may not use (8 atoms): 9 s on 4 vCPUs (AMD EPYC).", "The learned potential PET-OMat, screening and relaxations of candidate slabs, 3 runs (at most 96 atoms): from 50 s (1 face) to 1.7 min (13 faces) on 16 vCPUs, summing to 3.6 min.", "r²SCAN relaxation in a fixed cell, 4 runs (spin-polarised, cell with vacuum): from 18 s (8 atoms, 196 k-points, 6 steps) to 5.2 min (40 atoms, 42 k-points, 5 steps) on 16 vCPUs (AMD EPYC), summing to 11 min.", "r²SCAN single point, 3 runs (8 atoms, spin-polarised): from 55 s (441 k-points, cell with vacuum) to 5.0 min (2,520 k-points) on 4 vCPUs (Intel Xeon), summing to 6.9 min.", "r²SCAN single point, 4 runs (spin-polarised): from 89 s (8 atoms, 2,604 k-points) to 4.2 min (40 atoms, 84 k-points, cell with vacuum) on 16 vCPUs (AMD EPYC), summing to 11 min.", "Together these used 7.2 vCPU-hours.", "These runs were for 4 cuts of its faces together."]}}